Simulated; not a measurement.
{"material": "amorphous SiO₂/largely crystalline HfO₂ with an oxide layer of 75% Yb and 25% Mg", "family": "dipole layers between amorphous silica and largely crystalline hafnia", "design": {"dopant": "Mg", "codopant": "Yb", "share": 75}, "added_cations_1e14_per_cm2": {"Mg": 1.81, "Yb": 5.44}, "method": "Learned potentials made this structure. NEP89 quenched the two films, and PET-MAD relaxed them, and then, with every mass set to 25 u, melted the middle of the stack at 5000 K, held it at 3200 K for 4.5 ps, cooled it to 1400 K in 9 ps and then to 100 K, and relaxed it. r²SCAN in VASP at 420 eV (PAW, Γ point, dipole correction) then relaxed it for up to 12 steps, towards 0.12 eV/Å. Atoms tagged 0 stayed where the potentials put them, and those tagged 2 moved as one body. A threshold shift is the vacuum step of a blank, which is the same stack with a layer of HfO₂, less this stack's. The learned potential is poor for open 4f shells, so it melted Lu in place of Yb, and only the DFT relaxation tells the two apart. There Yb is trivalent, with its 4f electrons held in the core, so their levels are left out of the gap. Our DFT code has no PAW file of Eu, Gd or Yb with 4f in the core, so VASP calculated these cells. The undoped ones are our DFT code's.", "check_against_measurements": "This method missed its check: for six elements, differences between mean shifts were 0.32 V off, where 0.25 was allowed and predicting no change gives 0.44. That supports a large change's direction, and not its size. The other quantities are unchecked. No measured shift was compared for Yb.", "limits": "There is no silicon channel, gate metal or fixed charge, and the layer was put at the interface by hand. The potentials have no explicit long-range electrostatics. PET-MAD's energies favour large dipoles more than r²SCAN's do, so it probably exaggerates differences between layers. The slab's free faces can set its gap. The melt's height is fixed by an assumed volume for each oxide, which the added thickness mostly repeats.", "note": "This is one small glass. Its step scatters from glass to glass by 0.6 to 1.2 V, depending on the layer, so only the mean of many is a prediction. A state's shares are of its weight inside VASP's PAW spheres, and another division would give other shares.", "zero_of_the_shifts": "The blank only adds HfO₂ to HfO₂, which should shift nothing, yet its vacuum step lies 0.26 ± 0.05 V from that of the stack with no layer, for an unknown cause. So the zero of these shifts is unsure by about that much, and those from the blank were mostly more negative than the measured ones.", "threshold_shift_of_all_cells_V": {"mean": -0.277, "standard_error": 0.067, "cells": 126, "mean_from_the_stack_with_no_layer": -0.003}, "r2SCAN": {"vacuum_step_hafnia_less_silica_eV": -0.162, "slab_gap_eV": 3.667, "highest_filled_state_shares": {"O": 0.92, "Si": 0.0, "Hf": 0.07, "Yb": 0.01, "Mg": 0.0}, "lowest_empty_state_shares": {"O": 0.46, "Si": 0.22, "Hf": 0.06, "Yb": 0.27, "Mg": 0.01}, "threshold_shift_V": -1.699, "largest_force_left_eV_per_angstrom": 0.118, "dopants": {"Mg": {"effective_coordination_number": 4.32, "oxygen_bond_angstrom": 2.043, "share_of_its_oxygens_on_Si": 0.22, "share_of_its_oxygens_on_Hf": 0.78}, "Yb": {"effective_coordination_number": 5.13, "oxygen_bond_angstrom": 2.189, "share_of_its_oxygens_on_Si": 0.5, "share_of_its_oxygens_on_Hf": 0.62}}, "Si_O_Si_bridges": 39, "oxygens_on_one_Si": 17, "O_O_bonds": 0}, "structure_from_the_learned_potentials": {"cell_angstrom": [10.5, 10.5, 29.0], "elements": "O O O O Si O Si O O O O O Si O O Si Si Si O Si Si O O O Si O Si O O Si O O O Si O O O O O Si Si O O Si O O O O O Si Si O O O O O O Si Si O Si O O O Si Si O O Si O O Si O Hf Hf O O O O O O O O O O O O Hf O O Hf Hf O O O Hf Hf O O Hf O Hf Hf O Hf Hf Hf Hf O O Hf O Hf O O O O O O O O O O Hf O O O O Hf Hf Hf Hf O O O O Hf O Hf O O Hf O O Yb O O Yb Mg O O Mg O O O O Yb Yb O Yb O Yb O", "tags": "0100111100100001010001101111000100100000111011001000101111110001101011012121122222111221122212221112111211211122221211112111212221121222222121111111111111111111111", "positions_angstrom": [[7.958, 3.794, 7.847], [7.534, 0.303, 10.138], [5.118, 6.359, 5.547], [9.864, 5.05, 6.296], [2.918, 9.696, 9.771], [0.694, 2.824, 9.958], [5.115, 7.101, 14.058], [5.496, 0.124, 11.805], [9.252, 0.925, 7.999], [0.346, 1.408, 5.866], [1.156, 1.277, 12.183], [6.62, 9.999, 7.861], [1.799, 3.466, 8.81], [5.679, 4.941, 7.636], [5.818, 0.955, 5.688], [0.312, 6.153, 15.142], [1.825, 1.175, 6.543], [7.064, 0.461, 11.673], [1.164, 7.209, 6.754], [4.845, 2.131, 6.239], [5.746, 4.946, 6.003], [6.415, 3.54, 9.932], [7.871, 4.836, 16.014], [1.703, 10.051, 6.549], [0.878, 1.332, 10.599], [6.087, 8.426, 10.223], [6.227, 6.834, 10.242], [7.838, 4.615, 11.968], [5.318, 7.782, 7.877], [0.31, 5.913, 7.328], [3.46, 8.271, 6.202], [2.656, 3.469, 13.418], [8.858, 8.914, 9.028], [5.643, 9.071, 8.81], [3.317, 9.06, 11.221], [2.117, 8.838, 8.627], [7.311, 4.863, 5.538], [4.976, 3.59, 5.487], [1.847, 2.175, 7.831], [2.095, 8.552, 7.029], [9.09, 7.34, 9.571], [0.224, 7.549, 16.025], [10.064, 0.408, 10.381], [9.296, 1.217, 6.369], [9.249, 6.097, 14.369], [2.995, 3.904, 9.81], [4.357, 10.012, 9.128], [9.771, 6.56, 8.354], [9.724, 6.968, 10.993], [6.4, 3.652, 8.32], [5.002, 7.804, 6.277], [8.697, 2.614, 5.793], [1.103, 5.984, 13.749], [8.28, 0.032, 5.82], [7.876, 7.591, 15.917], [7.406, 2.083, 11.97], [5.323, 3.433, 12.371], [8.919, 0.015, 9.314], [8.036, 3.312, 16.511], [0.831, 4.866, 16.014], [6.719, 10.214, 6.224], [3.318, 1.574, 5.965], [5.481, 2.404, 7.749], [3.956, 6.068, 13.632], [7.792, 6.178, 15.137], [8.514, 4.124, 6.351], [2.14, 0.574, 9.939], [6.064, 8.851, 5.599], [6.723, 3.558, 11.537], [7.971, 10.421, 12.896], [1.253, 4.799, 8.06], [4.421, 9.493, 12.384], [6.118, 2.527, 21.689], [8.69, 9.698, 19.291], [7.583, 2.525, 23.082], [5.283, 8.178, 12.827], [2.313, 4.145, 19.595], [0.865, 6.027, 21.693], [0.866, 9.532, 21.689], [0.868, 2.53, 21.699], [8.841, 9.54, 21.492], [3.629, 7.781, 23.448], [4.347, 2.569, 18.01], [6.235, 6.105, 17.654], [4.884, 9.477, 17.75], [6.435, 4.273, 23.511], [3.592, 9.542, 21.493], [8.756, 1.684, 13.691], [7.561, 4.371, 19.711], [3.628, 4.279, 23.459], [5.005, 7.776, 21.983], [7.588, 6.024, 23.081], [7.496, 0.905, 19.333], [1.19, 7.78, 23.501], [8.844, 2.528, 21.5], [4.999, 0.778, 21.981], [5.026, 4.359, 17.398], [10.078, 9.689, 17.682], [10.037, 3.199, 13.399], [10.249, 0.78, 21.984], [4.735, 0.731, 19.826], [6.343, 8.157, 17.257], [1.267, 2.097, 13.92], [6.441, 7.775, 23.507], [3.131, 5.996, 19.411], [3.566, 9.468, 19.357], [7.588, 9.529, 23.078], [3.072, 2.239, 19.462], [10.161, 3.924, 19.798], [4.486, 3.955, 15.535], [2.338, 6.027, 23.078], [6.115, 9.527, 21.693], [2.336, 2.529, 23.087], [8.875, 4.279, 23.455], [7.426, 7.98, 19.041], [1.184, 0.777, 23.51], [7.804, 2.345, 15.235], [10.105, 8.172, 19.753], [2.227, 0.45, 19.682], [3.563, 5.67, 17.481], [8.875, 0.777, 23.456], [7.551, 9.832, 17.133], [4.957, 4.796, 19.681], [6.682, 6.088, 19.628], [6.432, 0.778, 23.507], [9.957, 0.846, 19.798], [3.626, 0.78, 23.455], [1.187, 4.281, 23.513], [10.253, 7.78, 21.979], [8.535, 2.679, 19.45], [0.855, 7.996, 18.201], [10.252, 4.277, 21.987], [9.362, 3.084, 17.435], [8.842, 6.03, 21.495], [8.88, 7.781, 23.448], [3.595, 6.025, 21.495], [2.337, 9.532, 23.076], [3.593, 2.532, 21.501], [5.0, 4.274, 21.986], [2.324, 7.88, 19.616], [6.116, 6.023, 21.696], [0.732, 4.107, 18.136], [4.878, 7.564, 19.851], [2.558, 1.35, 15.184], [5.896, 0.984, 17.878], [4.973, 7.953, 15.472], [5.198, 0.859, 15.808], [4.432, 2.201, 14.404], [0.848, 0.578, 18.341], [3.735, 10.171, 13.641], [5.153, 5.92, 10.82], [2.828, 4.985, 14.832], [1.575, 2.324, 17.968], [6.844, 2.997, 17.549], [7.617, 6.514, 9.599], [6.539, 6.252, 14.147], [9.237, 9.374, 15.828], [9.77, 5.339, 12.394], [10.1, 0.65, 14.692], [3.702, 4.594, 11.726], [1.128, 6.06, 18.406], [3.656, 9.941, 15.802], [2.25, 9.44, 17.542]]}, "structure_after_r2SCAN": {"cell_angstrom": [10.5, 10.5, 29.0], "elements": "O O O O Si O Si O O O O O Si O O Si Si Si O Si Si O O O Si O Si O O Si O O O Si O O O O O Si Si O O Si O O O O O Si Si O O O O O O Si Si O Si O O O Si Si O O Si O O Si O Hf Hf O O O O O O O O O O O O Hf O O Hf Hf O O O Hf Hf O O Hf O Hf Hf O Hf Hf Hf Hf O O Hf O Hf O O O O O O O O O O Hf O O O O Hf Hf Hf Hf O O O O Hf O Hf O O Hf O O Yb O O Yb Mg O O Mg O O O O Yb Yb O Yb O Yb O", "tags": "0100111100100001010001101111000100100000111011001000101111110001101011012121122222111221122212221112111211211122221211112111212221121222222121111111111111111111111", "positions_angstrom": [[7.958, 3.794, 7.847], [7.569, 0.34, 10.2], [5.118, 6.359, 5.547], [9.864, 5.05, 6.296], [2.897, 9.725, 9.741], [0.667, 2.83, 9.903], [4.763, 7.339, 13.928], [5.376, 0.233, 11.689], [9.252, 0.925, 7.999], [0.346, 1.408, 5.866], [1.069, 1.426, 12.175], [6.62, 9.999, 7.861], [1.799, 3.466, 8.81], [5.679, 4.941, 7.636], [5.818, 0.955, 5.688], [-0.179, 6.61, 14.981], [1.825, 1.175, 6.543], [6.94, 0.587, 11.673], [1.164, 7.209, 6.754], [4.845, 2.131, 6.239], [5.746, 4.946, 6.003], [6.309, 3.62, 9.903], [7.621, 5.388, 16.041], [1.703, 10.051, 6.549], [0.868, 1.362, 10.587], [6.142, 8.449, 10.211], [6.232, 6.848, 10.238], [7.582, 4.81, 11.937], [5.318, 7.782, 7.877], [0.31, 5.913, 7.328], [3.46, 8.271, 6.202], [2.314, 3.846, 13.299], [8.858, 8.914, 9.028], [5.643, 9.071, 8.81], [3.253, 9.01, 11.139], [2.117, 8.838, 8.627], [7.311, 4.863, 5.538], [4.976, 3.59, 5.487], [1.847, 2.175, 7.831], [2.095, 8.552, 7.029], [9.061, 7.36, 9.53], [-0.32, 8.044, 15.757], [10.107, 0.377, 10.349], [9.296, 1.217, 6.369], [8.803, 6.517, 14.146], [2.966, 3.962, 9.799], [4.357, 10.012, 9.128], [9.771, 6.56, 8.354], [9.705, 7.093, 10.952], [6.4, 3.652, 8.32], [5.002, 7.804, 6.277], [8.697, 2.614, 5.793], [0.743, 6.384, 13.679], [8.28, 0.032, 5.82], [7.359, 8.061, 15.639], [7.157, 2.243, 11.881], [5.068, 3.642, 12.306], [8.919, 0.017, 9.328], [7.55, 3.797, 16.261], [0.127, 5.279, 15.847], [6.719, 10.214, 6.224], [3.318, 1.574, 5.965], [5.481, 2.404, 7.749], [3.565, 6.409, 13.394], [7.391, 6.582, 14.998], [8.514, 4.124, 6.351], [2.166, 0.623, 9.962], [6.064, 8.851, 5.599], [6.482, 3.738, 11.503], [7.796, 10.701, 13.01], [1.253, 4.799, 8.06], [4.278, 9.636, 12.28], [5.349, 3.05, 21.299], [8.055, 10.197, 18.912], [6.814, 3.048, 22.692], [5.206, 8.393, 12.764], [1.671, 4.65, 19.236], [0.096, 6.551, 21.302], [0.096, 10.055, 21.299], [0.098, 3.054, 21.309], [8.072, 10.064, 21.101], [2.86, 8.304, 23.058], [3.776, 3.045, 17.686], [5.659, 6.595, 17.373], [4.35, 9.934, 17.456], [5.666, 4.796, 23.121], [2.823, 10.065, 21.102], [8.461, 2.159, 13.565], [6.839, 4.834, 19.309], [2.858, 4.802, 23.069], [4.236, 8.299, 21.592], [6.818, 6.548, 22.691], [6.826, 1.376, 19.037], [0.421, 8.303, 23.111], [8.074, 3.052, 21.11], [4.23, 1.301, 21.591], [4.504, 4.845, 17.195], [9.525, 10.194, 17.34], [9.828, 3.495, 13.115], [9.48, 1.304, 21.594], [4.015, 1.224, 19.468], [5.803, 8.62, 16.989], [0.994, 2.4, 13.818], [5.671, 8.299, 23.117], [2.482, 6.513, 19.014], [2.905, 9.948, 18.968], [6.818, 10.052, 22.688], [2.414, 2.721, 19.058], [9.427, 4.473, 19.457], [4.172, 4.416, 15.3], [1.568, 6.551, 22.688], [5.345, 10.05, 21.302], [1.567, 3.052, 22.696], [8.106, 4.803, 23.065], [6.796, 8.471, 18.783], [0.414, 1.301, 23.12], [7.343, 3.041, 14.848], [9.414, 8.666, 19.394], [1.541, 0.933, 19.176], [2.923, 6.035, 17.039], [8.105, 1.3, 23.066], [7.036, 10.274, 16.88], [4.278, 5.323, 19.333], [6.091, 6.598, 19.358], [5.663, 1.301, 23.117], [9.276, 1.378, 19.427], [2.856, 1.304, 23.065], [0.418, 4.805, 23.123], [9.483, 8.304, 21.589], [7.85, 3.145, 19.101], [0.246, 8.523, 17.898], [9.482, 4.8, 21.597], [8.819, 3.359, 17.17], [8.073, 6.554, 21.105], [8.11, 8.305, 23.058], [2.826, 6.548, 21.105], [1.567, 10.055, 22.686], [2.823, 3.056, 21.11], [4.23, 4.797, 21.596], [1.659, 8.387, 19.319], [5.347, 6.547, 21.306], [0.094, 4.628, 17.874], [4.182, 8.05, 19.46], [2.315, 1.68, 15.002], [5.28, 1.448, 17.595], [4.499, 8.236, 15.283], [4.87, 1.167, 15.494], [4.174, 2.647, 14.257], [0.108, 1.214, 17.929], [3.421, 10.322, 13.404], [5.075, 5.989, 10.745], [2.47, 5.453, 14.776], [0.981, 2.883, 17.552], [6.293, 3.429, 17.195], [7.604, 6.513, 9.554], [6.094, 6.387, 14.099], [8.67, 9.837, 15.487], [9.56, 5.549, 12.366], [9.775, 1.202, 14.641], [3.464, 4.878, 11.69], [0.533, 6.588, 18.063], [3.236, 10.27, 15.514], [1.754, 9.765, 17.144]]}, "run_times": ["melt and quench of 2 cells with the learned potential PET-MAD, 64 runs (163 atoms): 2,110 to 5,695 s each on 4 vCPUs (AMD EPYC, Intel Xeon).", "r²SCAN relaxation in VASP, 128 runs (163 atoms): 940 to 15,876 s each on 16 vCPUs (AMD EPYC, Intel Xeon).", "HSE06 single point in VASP, 4 runs (163 atoms): 1,570 to 2,206 s each on 16 vCPUs (AMD EPYC)."]}